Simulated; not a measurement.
{"formula": "Pd5AgAu4", "space_group": "P4/mmm", "property": "electric field gradients and quadrupole couplings", "method": {"name": "r²SCAN", "program": "our DFT code", "known_error": "These runs use's own PAW data, which differ from the ground state's."}, "notes": ["The gradients are for atoms at rest. Vzz is the tensor's principal value of largest size. A coupling is the size of eQVzz/h, for the isotope's tabulated quadrupole moment Q (Stone, IAEA, INDC(NDS)-0833, 2021). A site's number counts its element's sites in the structure's order.", "Spin–orbit coupling is left out, which can move the gradients at and beside Au. In our tests it moved some heavy elements' by next to nothing, and Bi's in Bi₂Se₃ by over half."], "caution": "Some of these results are doubtful; see the notes after them.", "structure": {"cell": {"a": 2.841, "c": 19.982}, "sites": [["Pd", "1a", 0, 0, 0], ["Pd", "2g", 0, 0, 0.2003], ["Pd", "2g", 0, 0, 0.4005], ["Ag", "1d", 0.5, 0.5, 0.5], ["Au", "2h", 0.5, 0.5, 0.1001], ["Au", "2h", 0.5, 0.5, 0.3005]], "relaxed_in": "r²SCAN", "starting_structure": "a calculated one from the Alexandria database"}, "values": {"sites": {"Pd1": {"Vzz_1e21_V_per_m2": -2.48, "asymmetry": 0.0, "isotope": "105Pd", "quadrupole_coupling_size_MHz": 39.6, "highest_NQR_line_MHz": 11.9}, "Pd2": {"Vzz_1e21_V_per_m2": -2.43, "asymmetry": 0.0, "isotope": "105Pd", "quadrupole_coupling_size_MHz": 38.8, "highest_NQR_line_MHz": 11.6}, "Pd3": {"Vzz_1e21_V_per_m2": -2.36, "asymmetry": 0.0, "isotope": "105Pd", "quadrupole_coupling_size_MHz": 37.6, "highest_NQR_line_MHz": 11.3}, "Ag": {"Vzz_1e21_V_per_m2": -1.42, "asymmetry": 0.0}, "Au1": {"Vzz_1e21_V_per_m2": -0.94, "asymmetry": 0.0, "Vzz_axis": "along c", "isotope": "197Au", "quadrupole_coupling_size_MHz": 12.5, "highest_NQR_line_MHz": 6.24}, "Au2": {"Vzz_1e21_V_per_m2": -1.08, "asymmetry": 0.0, "Vzz_axis": "along c", "isotope": "197Au", "quadrupole_coupling_size_MHz": 14.2, "highest_NQR_line_MHz": 7.11}}}, "ground_state": {"method": "r²SCAN", "program": "our DFT code", "energy_above_hull_meV_per_atom": 20, "magnetic_order": "none"}, "notes_on_the_results": {"notes": ["At Au2, a coarser mesh of k-points changes the gradient by 14%.", "By Löwdin's projections in our DFT code, Au1's d orbitals hold 9.73 electrons, and dxy + dx²−y² − (dxz + dyz)/2 − dz² is −0.01, with z along the axis of Vzz; Au2's d orbitals hold 9.73 electrons, and dxy + dx²−y² − (dxz + dyz)/2 − dz² is −0.01, with z along the axis of Vzz. These counts move charge from anions to cations, so they compare only between sites with like neighbours, and to about 0.03 electron. A positive imbalance makes Vzz more positive, but uneven p orbitals, which aren't counted, often outweigh it.", "The gradient at Pd1, Pd2 and Pd3 is what is left of large parts that cancel. In our repeats of gradients over 0.3 × 10²¹ V/m² that passed our other checks, our DFT code's and VASP's sizes differed by over a quarter at 3 of 36 sites of Pd.", "The gradient at Au1 and Au2 is less sure than the known error says. Those of linear gold(I) were 11 to 38% too small, and those of square-planar gold(III) up to 1.9 mm/s off, most of all where the measured one is near zero.", "At Pd1, Pd2, Pd3 and Ag, a coarser mesh of k-points may change the gradient by up to a quarter, or by 0.04 × 10²¹ V/m² where it is small."]}, "run_times": {"this_property": ["Our DFT code, r²SCAN single point with electric field gradients (10 atoms, 2,400 k-points): 77 s on 4 vCPUs (Intel Xeon).", "Our DFT code, r²SCAN single point with electric field gradients on a coarser k-mesh as a check (10 atoms, 1,156 k-points): 71 s on 4 vCPUs (Intel Xeon).", "Our DFT code, r²SCAN single point (10 atoms, 576 k-points): 30 s on 4 vCPUs (AMD EPYC).", "Together these used 12 vCPU-minutes."]}}